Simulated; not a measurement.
{"formula": "Zr(O2)(SO4)", "space_group": "Pnma", "property": "dielectric response", "method": {"name": "r²SCAN perturbation theory, at 0 K", "program": "dft"}, "notes": ["The indices and the reflectance, at normal incidence, hold well below the gap and above the vibrations, and the polarisability is by Clausius and Mossotti's relation. A single permittivity is a mean over directions, and the single index and the reflectance follow from the mean electronic permittivity. The principal indices are listed lowest first, and the birefringence is their spread.", "Tensors have x along a and y in the plane of a and b, and a Born tensor is that of the atom at its site's listed position, with a row for each direction of the field. An element's sites are numbered in the structure's order.", "The listed frequencies are harmonic, at Γ and transverse, with each degenerate set given once, and a negative one is imaginary. Stability away from Γ wasn't calculated.", "The remaining notes are on the crystal's structure and ground state.", "The gap in r²SCAN is typically 20 to 30% too narrow, by our tests."], "structure": {"cell": {"a": 11.405, "b": 5.681, "c": 6.858}, "sites": [["Zr", "4c", 0.0705, 0.25, 0.1661], ["S", "4c", 0.3557, 0.25, 0.9544], ["O", "4c", 0.2525, 0.25, 0.0811], ["O", "4c", 0.4622, 0.25, 0.0749], ["O", "8d", 0.053, 0.0005, 0.9356], ["O", "8d", 0.1469, 0.5387, 0.331]], "relaxed_in": "r²SCAN", "starting_structure": "a calculated one from the Alexandria database"}, "values": {"static_permittivity": null, "electronic_permittivity": 2.95, "ionic_permittivity": null, "refractive_index": 1.72, "principal_refractive_indices": [1.676, 1.707, 1.769], "birefringence": 0.093, "reflectance_below_the_gap": 0.07, "electronic_polarisability_Å3_per_formula_unit": 10.5, "static_permittivity_tensor": null, "electronic_permittivity_tensor": [[2.81, 0, 0], [0, 3.13, 0], [0, 0, 2.92]], "born_charges_e": [{"site": "Zr", "mean": 5.58, "tensor": [[4.84, 0, 0.11], [0, 6.52, 0], [0.43, 0, 5.39]]}, {"site": "S", "mean": 4.6, "tensor": [[4.57, 0, -0.97], [0, 4.53, 0], [0.58, 0, 4.71]]}, {"site": "O1", "mean": -1.96, "tensor": [[-3.37, 0, 1.35], [0, -0.97, 0], [1.0, 0, -1.53]]}, {"site": "O2", "mean": -1.88, "tensor": [[-2.23, 0, -1.15], [0, -0.98, 0], [-1.55, 0, -2.44]]}, {"site": "O3", "mean": -1.25, "tensor": [[-0.79, -0.46, -0.39], [-0.67, -1.78, -0.95], [-0.44, -0.7, -1.16]]}, {"site": "O4", "mean": -1.93, "tensor": [[-1.11, -0.48, -0.43], [-0.35, -2.78, -1.25], [-0.22, -1.33, -1.9]]}], "infrared_active_frequencies_cm-1": [-60, 88, 94, 146, 163, 182, 194, 206, 210, 211, 217, 247, 250, 252, 255, 313, 338, 402, 417, 427, 433, 575, 589, 609, 619, 623, 631, 633, 1087, 1096, 1111, 1125, 1131, 1199, 1218], "permittivity_that_each_adds": null, "other_optical_frequencies_cm-1": [-112, -112, -83, 69, 94, 105, 112, 138, 142, 150, 167, 170, 174, 186, 191, 194, 201, 219, 226, 238, 244, 258, 266, 272, 286, 291, 320, 321, 378, 382, 406, 428, 436, 449, 451, 461, 485, 485, 607, 610, 613, 613, 622, 631, 632, 892, 892, 900, 900, 1096, 1096, 1113, 1114, 1116, 1119, 1121, 1149, 1279], "highest_polar_longitudinal_frequency_cm-1": 1278}, "ground_state": {"method": "r²SCAN", "program": "dft", "energy_above_hull_meV_per_atom": 91, "magnetic_order": "none"}, "notes_on_the_results": {"notes": ["The static permittivity is too unsure to count as a result. A vibration at Γ is imaginary, at 112i cm⁻¹, so in r²SCAN the crystal would distort, unless zero-point motion or heat holds it. The ions' response holds only at a minimum. Moving the atoms along the vibration at 112i cm⁻¹ would lower the space group to P2_1/c. From the electrons and the real vibrations alone, the static permittivity would be 7.25 along a, 11.8 along b and 8.95 along c, with a mean of 9.32. That leaves out a polar vibration that came out imaginary or at zero, so a real crystal's value may be far higher for a field along that vibration's dipole.", "The lowest optical vibration's kinetic energy is 100% O, and the highest one's 61% O and 39% S.", "By site, the lowest vibration's kinetic energy is 97% O3.", "The structure's symmetry forbids piezoelectricity."], "on_the_method": {"known_error": "In our tests against measurements, in r²SCAN, electronic permittivities under 5, in transition metals' compounds, were typically 10% off (4 crystals)."}}, "run_times": {"this_property": ["r²SCAN DFPT Γ-point phonons, permittivity and Born charges with their ground state (32 atoms, 36 k-points, further k-points of its own for the field's response): 1.8 min on 16 vCPUs (Intel Xeon)."]}}